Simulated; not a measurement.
{"formula": "DyAgSe2", "space_group": "I4_1md", "property": "electric field gradients and quadrupole couplings", "method": {"name": "r²SCAN", "program": "our DFT code", "known_error": "In our tests on 74 crystals, 83 quadrupole couplings of various elements lay typically 10% from the measured ones, and within 25% four times in five, though small ones can be far off."}, "notes": ["The gradients are for atoms at rest. Vzz is the tensor's principal value of largest size. A site's number counts its element's sites in the structure's order.", "The remaining notes are on the crystal's structure and ground state.", "A real form can lie above another if it is made at high pressure or temperature. DFT can also misrank two forms, as r²SCAN puts rutile above anatase, and hcp Co above bcc.", "Dy is calculated as trivalent, with its 4f electrons held in the core, so their moment and levels are left out. Its PAW file is pslibrary's, regenerated with an added f projector that was set by agreement with VASP.", "r²SCAN puts Cu's and Ag's filled d levels too high, so such a compound's gap is typically 0.6 to 1.1 eV too narrow, and can close."], "caution": "Some of these results are doubtful; see the notes after them.", "structure": {"cell": {"a": 5.655, "c": 12.314}, "sites": [["Ag", "4a", 0, 0, 0], ["Dy", "4a", 0, 0, 0.4644], ["Se", "4a", 0, 0, 0.2303], ["Se", "4a", 0, 0, 0.6951]], "relaxed_in": "r²SCAN", "starting_structure": "a calculated one from the Materials Project"}, "values": {"sites": {"Ag": {"Vzz_1e21_V_per_m2": 3.82, "asymmetry": 0.36, "Vzz_axis": "along c (towards a neighbouring Se)"}, "Dy": {"Vzz_1e21_V_per_m2": null}, "Se1": {"Vzz_1e21_V_per_m2": -6.98, "asymmetry": 0.88}, "Se2": {"Vzz_1e21_V_per_m2": 7.56, "asymmetry": 0.14}}}, "ground_state": {"method": "r²SCAN", "program": "our DFT code", "energy_above_hull_meV_per_atom": 37, "magnetic_order_without_4f_moments": "none"}, "notes_on_the_results": {"notes": ["In 10²¹ V/m², Vzz comes out as −2.23 (asymmetry 0.68) at Dy. That isn't given as a value, since the 4f electrons are frozen as a round shell, which leaves out their own gradient.", "By Löwdin's projections, Ag's d orbitals hold 9.93 electrons, and dxy + dx²−y² − (dxz + dyz)/2 − dz² is −0.01, with z along the axis of Vzz. These counts move charge from anions to cations, so they compare only between sites with like neighbours, and to about 0.03 electron. A positive imbalance makes Vzz more positive, but uneven p orbitals, which aren't counted, often outweigh it.", "Where the asymmetry is near 1, Vzz's sign and axis say little.", "The remaining notes are on the crystal's structure and ground state.", "The crystal lies 37 meV per atom above another structure of this formula, one built by analogy with a form of DyAgTe₂, in space group P-42_1m."]}, "run_times": {"this_property": ["Our DFT code, r²SCAN single point with electric field gradients (8 atoms, 200 k-points): 9 s on 4 vCPUs (AMD EPYC).", "Our DFT code, r²SCAN single point (8 atoms, 200 k-points): 13 s on 4 vCPUs (AMD EPYC).", "Together these used 88 vCPU-seconds."]}}